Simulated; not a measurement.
{"formula": "CaMnP2O7", "space_group": "P2_1/c", "property": "relaxed structure and formation energy", "method": {"name": "r²SCAN+U (U = 1.7 eV on Mn)", "program": "dft", "known_error": "On oxides and halides with a U in our tests, it missed measured formation enthalpies by 0.03 eV per atom and volumes by 1% on average. Its competing phases and elements may have used any of our builds. Put on one zero, their energies agreed within 0.13 meV per atom in nine of ten, but about one magnetic run in fifty ended in another state."}, "notes": ["The hull is built from a list of measured and predicted phases of these elements, in the same method. Most of those were relaxed by a learned potential and then loosely by DFT, which in a few left the potential's cell as it was.", "The energies of the metals with a U, and of O₂, F₂ and Cl₂, each have a shift that is fitted to measured formation enthalpies.", "A label such as P1 counts that element's sites, in the structure's order.", "The formation energy is relative to fcc Ca, Mn's fitted energy, black P (measured enthalpies usually start from red P or else from white P, which lies higher) and O₂'s fitted energy.", "In our tests on oxides of divalent Mn or Ni, the gap in r²SCAN with a U was mostly too narrow, by up to 1.8 eV.", "r²SCAN+U can choose the wrong magnetic order, or give one to a crystal that really has none."], "caution": "Some of these results are doubtful; see the notes after them.", "structure": {"cell": {"a": 7.376, "b": 8.848, "c": 9.165, "beta": 116.4}, "sites": [["Ca", "4e", 0.2397, 0.0552, 0.3835], ["Mn", "4e", 0.2615, 0.0608, 0.8776], ["P", "4e", 0.0326, 0.7503, 0.9693], ["P", "4e", 0.4616, 0.7378, 0.2718], ["O", "4e", 0.0125, 0.1078, 0.6349], ["O", "4e", 0.0487, 0.6083, 0.3818], ["O", "4e", 0.11, 0.2328, 0.9531], ["O", "4e", 0.25, 0.7108, 0.1148], ["O", "4e", 0.3853, 0.2443, 0.2967], ["O", "4e", 0.4567, 0.6178, 0.8596], ["O", "4e", 0.4839, 0.5974, 0.3758]], "relaxed_in": "r²SCAN+U (U = 1.7 eV on Mn)", "before_relaxation": {"source": "a calculated one from the Materials Project", "space_group": "P2_1/c", "cell": {"a": 7.461, "b": 8.978, "c": 9.344, "beta": 115.57}, "sites": [["Ca", "4e", 0.2131, 0.053, 0.3479], ["Mn", "4e", 0.2718, 0.0693, 0.8862], ["P", "4e", 0.0354, 0.7388, 0.9698], ["P", "4e", 0.4423, 0.7278, 0.2586], ["O", "4e", 0.0242, 0.1097, 0.6501], ["O", "4e", 0.0676, 0.6136, 0.4011], ["O", "4e", 0.107, 0.2454, 0.9517], ["O", "4e", 0.2435, 0.6756, 0.1039], ["O", "4e", 0.3987, 0.2392, 0.304], ["O", "4e", 0.4047, 0.627, 0.8239], ["O", "4e", 0.4802, 0.5953, 0.3737]]}}, "values": {"formation_energy_eV_per_atom": -2.766, "energy_above_hull_meV_per_atom": 18, "band_gap_eV": 4.65, "gap_is_direct": false, "least_direct_gap_eV": 4.69, "density_g_per_cm3": 3.33, "volume_Å3_per_atom": 12.18, "magnetic_order": "antiferromagnetic", "kind_of_order_is_decided_in_this_method": true, "net_moment_μB_per_formula_unit": 0.0, "dimensions_of_bonding": 3, "is_polar": false, "nearest_neighbours_Å": {"P–O": 1.52, "Mn–O": 2.16, "Ca–O": 2.3}, "neighbours": {"Ca": "6 O at 2.30 to 2.49 Å [1 more O at 3.15 Å]", "Mn": "6 O at 2.16 to 2.23 Å [MnO₆ octahedron, angles 78 to 114°]", "P1 and P2": "4 O at 1.52 to 1.60 Å", "O1, O2, O3 and O5": "1 P at 1.52 to 1.53 Å, 1 Mn at 2.18 to 2.23 Å and 1 Ca at 2.30 to 2.46 Å", "O4": "2 P at 1.60 Å (158° apart)", "O6": "1 P at 1.52 Å and 2 Ca at 2.30 and 2.49 Å", "O7": "1 P at 1.53 Å and 2 Mn at 2.16 and 2.23 Å"}, "shortest_distances_of_other_pairs_Å": {"Mn–Mn": 3.4, "Ca–Mn": 3.4, "Ca–Ca": 3.6}, "lowest_mixture_of_other_formulas": [{"formula": "Ca2P2O7", "space_group": "P4_1", "share_of_atoms": 0.5, "formation_energy_eV_per_atom": -3.098}, {"formula": "Mn2P2O7", "space_group": "C2/m", "share_of_atoms": 0.5, "formation_energy_eV_per_atom": -2.459}], "energy_above_that_mixture_meV_per_atom": 12}, "measured": ["Measured on CaMnP2O7 (P-1): volume 11.81 Å³/atom (diffraction)."], "notes_on_the_results": {"notes": ["DFT reaches this structure both by itself and after a learned potential has taken the relaxation's first steps. No distortion of lower symmetry was looked for, except any that an order of spins or orbitals brings, so the crystal may be unstable against one.", "Through its 6 O, Ca shares edges with 1 Ca and 2 Mn, and corners with 6 P. Through its 6 O, Mn shares edges with 2 Ca and 1 Mn, and corners with 6 P. Through its 4 O, each P shares corners with 3 Ca, 3 Mn and 1 P (P–O–P 158°).", "The crystal lies 18 meV per atom above another structure of this formula, a measured one (COD 4030862) in space group P-1. That structure has a formation energy of −2.784 eV per atom and 11.8 Å³ per atom, and is listed with 22 atoms in its primitive cell. On its own mesh of k-points, that structure's gap is 4.6 eV in r²SCAN+U (a full calculation may find another magnetic order, and a gap that differs by about 1 eV).", "Occupations of the d shells' natural orbitals, out of 1 for each spin, with U = 1.7 eV on Mn: Mn, majority 1.00 × 3, 0.99 × 2 and minority 0.08, 0.07, 0.03, 0.02 × 2.", "The band gap is indirect, from the zone-boundary point k = (0.5, 0.5, 0) to Γ. The least direct gap lies at Γ. Here k is in the reciprocal axes of the conventional cell."]}, "run_times": {"relaxation_and_ground_state": ["The learned potential PET-OMat, first guess at the structure, which DFT may not use (44 atoms): 13 s on 4 vCPUs (AMD EPYC).", "r²SCAN+U single point, 21 runs (spin-polarised): from 11 s (44 atoms, 24 k-points, light settings) to 1.8 min (44 atoms, 72 k-points) on 16 vCPUs, summing to 12 min.", "r²SCAN+U relaxation, 2 runs (44 atoms, spin-polarised): 64 s (16 k-points, 8 steps) and 78 s (20 k-points, 7 steps) on 16 vCPUs.", "r²SCAN+U single point with band energies, 2 runs (44 atoms, 72 k-points, spin-polarised): 79 s (bands at 16 k-points) and 1.8 min (bands at 81 k-points) on 16 vCPUs (Intel Xeon).", "Together these used 4.7 vCPU-hours."]}}